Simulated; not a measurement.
{"property": "XPS core-level shifts at a defect", "host": "rutile GeO₂", "formula": "GeO2", "space_group": "P4_2/mnm", "defect": "Ir on a site of Ge", "symbol": "Ir_Ge(-1)", "charge": -1, "series": ["Core-level shifts of the host's atoms around a guest on a site of Ge in rutile GeO₂"], "method": "Every value is calculated by DFT, and not measured, in the plane-wave PAW program VASP 6.6.1. The cell has 144 sites, on a lattice from r²SCAN in our DFT code, with one mean-value k-point, a cutoff of 410 eV, a finer grid for the density than usual and the PAW files Ge_d_GW, Ir and O. The start is the lowest state of this charge in an earlier search of many sites, shapes and spins, in r²SCAN and HSE06. Its relaxation is in the meta-GGA r²SCAN, as a closed shell. That state's bonds, charges and core levels are used to choose at most three atoms, within 5.5 Å of the defect. On that structure, r²SCAN, the screened hybrid HSE06 and the GGA PBEsol give each one's binding energy as the difference of two total energies (ΔSCF), without and with a whole core hole. Its electron leaves the cell, the valence electrons relax, and the atoms and the other core electrons are held. The hole has no spin, and there is no spin–orbit coupling. Such an energy holds a constant of the PAW file, so only its shift is given, from a reference in the same supercell. Our own code aligns each cell with the perfect one by its far atoms' core levels, and takes out the potential of a charged defect's images, as Kumagai and Oba's point charges (Phys. Rev. B 89, 195205) in the crystal's calculated static permittivity. Bader charges are from critic2, with the smooth valence density summed in the whole density's basins, so they can differ from all-electron ones. The warm-ups start from neutral atoms' density, which in a charged cell draws a harmless warning from VASP's mixer (BRMIX).", "definitions": "A positive shift is to a higher binding energy. It's that between two peaks of one sample, with one Fermi level, in the limit of few defects. A defect that moves the Fermi level also moves all the peaks together, which isn't counted. A charged defect's own potential is counted, with no screening by free carriers or by a nearby defect of the other sign. The initial-state part is from the Kohn–Sham core level in the ground state, and the screening part is the rest, which is negative where the electrons screen the hole better than at the reference. The final state is the one that an SCF with a closed shell reached, and there are no satellites, widths or intensities. Few atoms lie beside a dilute defect, so a shift doesn't show that its peak could be seen. A small v is a vacancy.", "lab_check": "This method missed its lab check, whose mark was a mean miss of 25%. On 36 shifts of a host's atom with one or two known bonds changed, r²SCAN's mean miss was 0.63 eV, or 56% of the measured shifts' mean size (59% in HSE06 and 52% in PBEsol). Of the 34 that were measured at 0.3 eV or more, it gave 33 the right sign and 1 almost no shift, but it gave the smaller shift of Si–H in silicon the wrong sign. All are lines of O, C, Si, Ge or As, so no metal's line was checked, and none was measured at a lone defect in a bulk crystal. They are of the same bond at a surface, at an interface or in a film, where its strain, screening and charge differ. Our shift was too large in 13 of the 14 where our defect was charged (mostly O–H), and too small in 15 of the 22 where it was neutral. On 6 shifts between two forms of a guest, mostly in heavily doped or implanted samples, r²SCAN's mean miss was 2.55 eV (89%), with every sign right. Most of that miss is from two shifts in SiO₂ between forms of opposite charge, which it made about 2.5 times too large.", "known_error": "In our tests in r²SCAN, a cell about twice as large moved 35 shifts at 16 charged defects by a mean 0.02 eV (1.5% of their mean size) and at most 0.08, and 12 shifts at 6 neutral ones by a mean 0.04 eV (6%) and at most 0.15, at a deep defect in silicon. A cutoff of 600 eV with harder PAW files for the light elements moved 20 shifts by a mean 0.01 eV (0.7%). Like atoms' core levels in the perfect cells differ by up to 0.04 eV, and mostly by under 0.01, so a shift of under 0.1 eV means little. Searching 47 defects again, with three times the random moves, found a state that was over 0.1 eV lower at 5 of their 154 stable charges (3%), all in oxides.", "notes": ["Ir's own line isn't given, as this defect is the reference for Ir's other forms in this crystal."], "lines": [{"line": "O 1s", "atom": "O7", "which": "the O whose bonds the defect changes most, or one of several such, which is on or near a site of its own, 2.0 Å from the nearest part of the defect", "neighbours_in_r²SCAN": "2 Ge at 1.84 to 1.85 Å and 1 Ir at 2.01 Å", "Bader_charge_in_r²SCAN_e": -1.21, "against": "the line of O in the perfect crystal", "shift_eV": {"r²SCAN": -0.68, "HSE06": -0.69, "PBEsol": -0.58}, "agreement_between_methods": "The three methods agree on the sign. They span 0.11 eV, or 17% of their mean size.", "parts_in_r²SCAN_eV": {"initial_state": -0.63, "screening": -0.05}, "alignment_and_images_included_in_r²SCAN_eV": -0.23, "reference_sites_in_r²SCAN": [{"neighbours": "3 Ge at 1.88 to 1.91 Å", "Bader_charge_e": -1.29}]}, {"line": "Ge 2p", "atom": "Ge9", "which": "of the Ge at and around the defect, the one with the largest initial-state shift, which is on or near a site of its own, 2.9 Å from the nearest part of the defect", "neighbours_in_r²SCAN": "6 O at 1.84 to 1.93 Å", "Bader_charge_in_r²SCAN_e": 2.59, "against": "the line of Ge in the perfect crystal", "shift_eV": {"r²SCAN": -0.63, "HSE06": -0.62, "PBEsol": -0.62}, "agreement_between_methods": "The three methods agree on the sign. They span 0.01 eV, or 2% of their mean size.", "parts_in_r²SCAN_eV": {"initial_state": -0.57, "screening": -0.06}, "alignment_and_images_included_in_r²SCAN_eV": -0.22, "reference_sites_in_r²SCAN": [{"neighbours": "6 O at 1.88 to 1.91 Å", "Bader_charge_e": 2.58}]}], "structure_in_r²SCAN": {"shape": "One Ir lies on a 6-fold site of Ge, with 6 O at 2.00 to 2.01 Å.", "largest_force_eV_per_Å": 0.02, "triplet_above_the_closed_shell_at_this_structure_and_k_point_eV": 1.61, "nearest_and_most_shifted_atoms": {"columns": "atom, x, y and z (Å from the defect's middle), Bader charge (e), and initial-state shift (eV; Ge 2p and O 1s) from its own site in the perfect crystal, or for one of the defect's own atoms from its reference", "rows": ["Ir1 0.000 0.000 0.000 +1.47 –", "O2 -1.414 1.414 0.000 -1.20 -0.39", "O3 1.415 -1.414 0.000 -1.20 -0.39", "O4 -0.889 -0.890 1.565 -1.21 -0.63", "O5 0.890 0.890 1.565 -1.21 -0.63", "O6 0.890 0.890 -1.565 -1.21 -0.63", "O7 -0.890 -0.890 -1.565 -1.21 -0.63", "Ge8 0.000 0.000 2.904 +2.59 -0.57", "Ge9 0.000 0.000 -2.904 +2.59 -0.57", "O10 -1.343 -3.052 0.000 -1.29 -0.26", "O11 -3.052 -1.343 0.000 -1.29 -0.26", "O12 1.343 3.052 0.000 -1.29 -0.26", "O13 3.052 1.343 0.000 -1.29 -0.26", "Ge14 -2.194 -2.194 1.447 +2.58 -0.36", "Ge15 2.195 2.194 1.447 +2.58 -0.36", "Ge16 2.195 2.195 -1.447 +2.58 -0.36"]}, "primitive_cell_Å": ["0.0000 0.0000 2.8701", "4.4116 0.0000 0.0000", "0.0000 4.4116 0.0000"], "supercell_matrix": [[3, 0, 2], [-3, 2, 0], [-3, 0, 2]], "nearest_image_Å": 12.3}, "run_times": ["r²SCAN relaxation in VASP, with core levels and a triplet's single point (144 atoms): 1,196 s on 16 vCPUs (AMD EPYC).", "r²SCAN relaxation of the perfect cell in VASP, with core levels (144 atoms): 446 s on 16 vCPUs (AMD EPYC).", "r²SCAN single point in VASP, and its Bader charges in critic2, 2 runs (144 atoms): 350 to 471 s each on 16 vCPUs (AMD EPYC).", "r²SCAN single points without a core hole and with each, in VASP, from a semilocal warm-up, 3 runs (144 atoms): 334 to 535 s each on 16 vCPUs (AMD EPYC, Intel Xeon).", "HSE06 single point without a core hole, in VASP, from a semilocal warm-up, 2 runs (144 atoms): 1,291 to 1,489 s each on 16 vCPUs (AMD EPYC).", "HSE06 single point with a core hole, in VASP, from a semilocal warm-up, 4 runs (144 atoms): 765 to 1,203 s each on 16 vCPUs (AMD EPYC, Intel Xeon).", "PBEsol single points without a core hole and with each, in VASP, from a semilocal warm-up, 3 runs (144 atoms): 226 to 467 s each on 16 vCPUs (AMD EPYC).", "PBEsol single point without a core hole, in VASP, from a semilocal warm-up (144 atoms): 263 s on 16 vCPUs (AMD EPYC)."]}